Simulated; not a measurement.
{"formula": "Ti3Ir", "space_group": "Pm-3n", "property": "magnetic ordering temperature, exchange couplings and magnons", "method": {"name": "r²SCAN linear response, with a classical Monte Carlo", "program": "The DFT code and UppASD 6.0.2"}, "notes": ["The spins are turned slightly, with all the electrons free to relax, and the energy is mapped on E = −Σ J e·e over pairs of unit vectors, so a positive J favours parallel spins.", "The model leaves out anisotropy, which can hold a collinear order against a small gain.", "The Curie–Weiss temperature is much rougher than an ordering temperature, and can have the wrong sign where couplings compete.", "A coupling's neighbours are the number of such pairs that an atom of its first site has, on average.", "The values leave out spin–orbit coupling."], "caution": "Some of these results are doubtful; see the notes after them.", "structure": {"cell": {"a": 5.004}, "sites": [["Ti", "6c", 0.25, 0, 0.5], ["Ir", "2a", 0, 0, 0]], "relaxed_in": "r²SCAN", "starting_structure": "a measured one from the Crystallography Open Database"}, "values": {"curie_temperature_K": null, "mean_field_temperature_K": null, "curie_weiss_temperature_K": 99, "model_keeps_the_order": false, "magnon_bandwidth_meV": null, "mean_spins_with_what_they_induce_μB": {"Ti": 0.42}, "chief_couplings": [{"pair": "Ti–Ti", "distance_Å": 2.5, "neighbours": 2, "spins": "parallel", "J_meV": 17.5}, {"pair": "Ti–Ti", "distance_Å": 3.06, "neighbours": 8, "spins": "67% opposed", "J_meV": -1.4}, {"pair": "Ti–Ti", "distance_Å": 4.68, "neighbours": 16, "spins": "67% opposed", "J_meV": {"from": 0.21, "to": 0.29}}, {"pair": "Ti–Ti", "distance_Å": 5.0, "neighbours": 4, "spins": "parallel", "J_meV": -0.7}, {"pair": "Ti–Ti", "distance_Å": 5.0, "neighbours": 1.33, "spins": "parallel", "J_meV": 0.3}, {"pair": "Ti–Ti", "distance_Å": 5.0, "neighbours": 0.667, "spins": "parallel", "J_meV": -0.2}, {"pair": "Ti–Ti", "distance_Å": 5.59, "neighbours": 8, "spins": "parallel", "J_meV": {"from": 0.2, "to": 0.5}}, {"pair": "Ti–Ti", "distance_Å": 7.51, "neighbours": 10, "spins": "parallel", "J_meV": {"from": -2.1, "to": 0.1}}]}, "ground_state": {"method": "r²SCAN", "program": "dft", "energy_above_hull_meV_per_atom": 0, "magnetic_order": "ferrimagnetic", "kind_of_order_is_decided_in_this_method": false}, "notes_on_the_results": {"notes": ["In this calculation it is a metal.", "All of one atom's couplings add up to: Ti +33.7 meV. In such a sum each counts as positive where it favours this order. The model fades them out between 12 and 24 Å, and each sum is of the faded ones, though the chief couplings are given whole. In the model, parallel spins lie 4.0 meV per spin above this order, with the structure held.", "Cooled in UppASD, the model ends in a spiral or canted state, 0.81 meV per spin below this order. That gain is 4.6% of the cooled state's energy. In that state the Ti–Ti pairs at 2.50 Å that are parallel in this order have a mean cosine of +0.93, and the Ti–Ti pairs at 3.06 Å that are parallel in this order have a mean cosine of +0.35.", "In a classical Monte Carlo (UppASD) the cooled state orders at 32 K, against 137 K in mean field. Since that state isn't the collinear order that was calculated, neither of its temperatures is given as a value. Couplings from small turns may not hold so far from the calculated order, so they suggest only that turning some spins would lower it. Moments this small change their size as they turn, which the model leaves out, so the temperatures may be wrong by a factor of two or more. In a ferrimagnet the Curie–Weiss temperature describes only the susceptibility far above the transition, and says little about the transition itself.", "The response is on a k-mesh of 686 points, with a smearing of 0.1 eV.", "A metal's distant couplings converge slowly. In our test on 142 metals of up to 16 atoms, by the force theorem, a k-mesh 1.5 times as fine, with the couplings faded out by 36 Å, changed the mean-field temperature by a median 1%. It changed those stiffnesses and magnon speeds that we would give as values by a median 3%, and one in ten by over 14%, and it reversed the order's stability against small turns in 9 of the metals.", "The remaining notes are on the crystal's structure and ground state.", "The magnetic order is undecided, since the lowest states are too close to rank with confidence. DFT often gives a metal weak moments that the real one lacks, so this one's may not be real."]}, "run_times": {"this_property": ["r²SCAN single point (8 atoms, 128 k-points, spin-polarised, light settings): 17 s on 4 vCPUs (Intel Xeon).", "r²SCAN single point with exchange couplings (8 atoms, 686 k-points, spin-polarised): 10 min on 8 vCPUs (Intel Xeon).", "UppASD, classical Heisenberg Monte Carlo temperature scan with the model's ground state (6 spins and 8,298 couplings per cell, supercells of some thousands of spins): 11 min on 4 vCPUs (AMD EPYC).", "Together these used 2.1 vCPU-hours."]}}